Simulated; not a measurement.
{"fragment": "NH", "formula": "HN", "face": "Al₃Sc(111)", "about": "Part of a network of reactions for the thermal atomic layer deposition of Al3Sc on itself. The slab was cut from the crystal at rev-vdW-DF2's lattice (a = 4.094 Å), and is 7.3 Å thick, with its lowest 50% of atoms held and Al and Sc outermost. In rev-vdW-DF2 it had the lowest surface energy of 9 endings of 5 low-index faces that aren't polar, each in its smallest cell, at chemical potentials midway between those of the film's equilibria with its two neighbouring solids. In rev-vdW-DF2's tests of this slab with Cl, CO and an adatom, a finer k-mesh than the energies' moved an energy of adsorption by up to 0.03 eV (2.3%), a wider cell (where the site was the same) by 0.04 eV (2.8%), and more held layers by 0.11 eV (7.6%), where the percentages are of those energies' mean size.", "method": "Plane-wave PAW DFT. rev-vdW-DF2 made the structures and vibrations, from starts that learned potentials proposed, and r²SCAN+rVV10, optB88-vdW and RPBE are single points on those structures. optB88-vdW is close kin to rev-vdW-DF2, so their agreement shows little, and RPBE has no dispersion, so it binds large fragments too weakly. A star marks what is adsorbed. Each fragment is alone in its cell on a clean face, where a film that grows is crowded and rough. Energies are electronic, with no zero-point energy unless they say so. The slab is Al48Sc16, with its lowest 32 atoms held, in a cell of 1.16 nm² by 22.5 Å, with a dipole correction. Its k-mesh is 2×2 shifted for structures and 3×3 shifted for energies, which are extrapolated from a Gaussian smearing of 0.2 eV. Each energy had a search for lower electronic states. rev-vdW-DF2's also tested for a magnet, and the other methods have spin only where it found one. Free molecules and solids were relaxed in rev-vdW-DF2 too, in cells and meshes of their own, and each method has one cutoff for them and the slab. Atoms count as bonded within 1.22 times the sum of their covalent radii plus 0.1 Å, and hollows of different stacking aren't told apart. Wavenumbers are with the slab held still, so by the reduced mass the stretch of a bond to one of its atoms is too low, by up to about half where that atom is much the lighter.", "search": "The learned potential PET-MAD relaxed 32 starts, which were made by docking it at random sites. It then tried 16 changes to the lowest. Another learned potential relaxed 48 more starts. DFT relaxed 2 of the proposed structures.", "known_errors": ["Against 9 binding energies of H, O and small molecules on Ru, Rh and Ir, derived from measurements, the mean absolute error was 0.33 eV (29% of the mean size) in rev-vdW-DF2, 0.49 (43%) in r²SCAN+rVV10, 0.33 (29%) in optB88-vdW and 0.29 (25%) in RPBE. In rev-vdW-DF2, all of them were too strong. RPBE's error is mostly that of NH₃ and two alkanes, which it binds too weakly or not at all. In rev-vdW-DF2, 7 differences between them of over 0.2 eV (0.61 on average) were 25% off, and 100% had the right sign. So rev-vdW-DF2 missed our pass mark (0.2 eV and 25%, with differences under 50% off and 85% right in sign). Trends between faces are barely tested. No measured case had a halogen, a precursor or a large ligand, or was on Mo or a compound.", "A random 75 early fragments were searched again, about three times as hard and from another seed. In rev-vdW-DF2 that found a state over 0.1 eV lower (3% of a mean formation energy) in 6 of them, by at most 0.8 eV. The larger ones among them had had about 50 to 65 starts on PET-MAD, where later ones have 112."], "formation_energy_eV": {"reaction": "NH3(g) → NH* + H2(g)", "rev-vdW-DF2": -1.2, "r²SCAN+rVV10": -1.24, "optB88-vdW": -1.31, "RPBE": -0.71, "range": "0.60 eV, 54% of their mean size (0.11 eV without RPBE)", "signs": "agree"}, "in_rev-vdW-DF2": {"bonded": "N to 2 Al and 1 Sc", "bonds_to_the_slab_Å": {"N1–Al(s)": [1.93, 1.93], "N1–Sc(s)": [2.11]}, "own_bonds_Å": {"N1–H2": 1.03}, "bader_charge_e": -1.56, "bader_charges_e": {"N1": -1.92, "H2": 0.36}, "work_function_eV": {"clean": 4.43, "with_it": 4.21}, "d_band_centre_of_the_bonded_atoms_when_clean_eV": 1.95, "largest_move_of_a_slab_atom_Å": 0.12, "wavenumbers_cm-1": "396 426 452 547 774 3374", "structure_Å": "N1 0.00 0.00 1.02; H2 -0.01 0.00 2.04; Sc(s) 1.55 -0.90 -0.10; Al(s) -1.41 -0.90 0.05; Al(s) 0.08 1.67 0.05"}, "run_times": ["a search for a fragment's poses with the learned potential PET-MAD (66 atoms): 85 s on 16 vCPUs (AMD EPYC).", "relaxations with a learned potential, and not DFT (66 atoms): 4 s on one shared H100.", "rev-vdW-DF2 relaxation of a slab, 3 runs (64 to 66 atoms): 17 to 39 s each on 16 vCPUs (AMD EPYC).", "rev-vdW-DF2 single point on a slab, with a search for lower electronic states, 3 runs (64 to 66 atoms): 12 to 174 s each on 16 vCPUs (AMD EPYC).", "r²SCAN+rVV10 single point on a slab, with a search for lower electronic states, 2 runs (64 to 66 atoms): 69 to 70 s each on 16 vCPUs (AMD EPYC).", "optB88-vdW single point on a slab, with a search for lower electronic states, 2 runs (64 to 66 atoms): 29 to 43 s each on 16 vCPUs (AMD EPYC).", "RPBE single point on a slab, with a search for lower electronic states, 2 runs (64 to 66 atoms): 25 to 37 s each on 16 vCPUs (AMD EPYC).", "rev-vdW-DF2 force constants of an adsorbate by finite differences in the DFT code (66 atoms): 129 s on 16 vCPUs (AMD EPYC)."]}